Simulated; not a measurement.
{"formula": "KPbCl3", "space_group": "Cmcm", "property": "effective masses", "method": {"name": "r²SCAN+rVV10 without spin–orbit coupling or phonons, as the bare bands' conductivity masses, averaged over each edge's carriers at 300 K", "program": "The DFT code and BoltzTraP2 26.3.1", "known_error": "Without spin–orbit coupling, masses in compounds of Tl, Pb, Bi, Po or At can be far off, and in our tests on two lead chalcogenides were about four times the measured ones or more."}, "notes": ["A carrier's mass is the harmonic mean over directions.", "The distance to the next band is the least at one k-point, among the states within 0.1 eV of the edge.", "Spin–orbit coupling on its heavy atoms can change the masses markedly.", "Coordinates of k are in the reciprocal axes of the conventional cell.", "The remaining notes are on the crystal's structure and ground state.", "Without spin–orbit coupling, the gap in r²SCAN+rVV10 of a halide of Tl or Pb is typically about 10% too narrow.", "With spin–orbit coupling a gap in r²SCAN+rVV10 is usually too narrow, so it needn't be nearer the real one than the gap without."], "structure": {"cell": {"a": 4.179, "b": 13.52, "c": 10.459}, "sites": [["K", "4c", 0, 0.2496, 0.25], ["Pb", "4a", 0, 0, 0], ["Cl", "4c", 0, 0.9173, 0.25], ["Cl", "8f", 0, 0.3583, 0.561]], "relaxed_in": "r²SCAN+rVV10", "starting_structure": "a calculated one from the Open Quantum Materials Database"}, "values": {"electron_mass_mₑ": 0.69, "electron_masses_by_direction_mₑ": {"along a": 0.39, "along c": 0.74, "along b": 2.4}, "electron_density_of_states_mass_mₑ": 0.86, "effective_density_of_conduction_states_at_300_K_per_cm3": 2e+19, "conduction_bottom_at": "zone-boundary point k = (0, 1, 0)", "distance_to_the_next_conduction_band_eV": 0.04, "hole_mass_mₑ": 0.99, "hole_masses_by_direction_mₑ": {"along c": 0.65, "along b": 1.3, "along a": 1.4}, "hole_density_of_states_mass_mₑ": 1.6, "effective_density_of_valence_states_at_300_K_per_cm3": 4.9e+19, "valence_top_at": "near k = (0.27, 0, 0)", "distance_to_the_next_valence_band_eV": 0.43}, "ground_state": {"method": "r²SCAN+rVV10", "program": "dft", "energy_above_hull_meV_per_atom": 26, "magnetic_order": "none"}, "run_times": {"this_property": ["r²SCAN+rVV10 single point with band energies, 3 runs (10 atoms, 48 k-points): from 12 s (bands at 1 k-point) to 22 s (bands at 38 k-points) on 4 vCPUs (Intel Xeon), summing to 50 s.", "r²SCAN+rVV10 single point with band energies, 4 runs (10 atoms, 48 k-points): from 16 s (bands at 231 k-points) to 22 s (bands at 320 k-points) on 16 vCPUs (Intel Xeon), summing to 73 s.", "BoltzTraP2, band interpolation and Boltzmann transport (10 atoms, 4 bands, 515 irreducible k-points): 11 s on 4 vCPUs (AMD EPYC).", "Together these used 24 vCPU-minutes."]}}